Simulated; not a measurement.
{"formula": "BaCrCoP2", "space_group": "I-4m2", "property": "relaxed structure and formation energy", "method": {"name": "r²SCAN", "program": "dft", "known_error": "On magnetic metals in our tests, it missed measured formation enthalpies by 0.08 eV per atom and volumes by 2% on average. Its competing phases and elements may have used one too. Put on one zero, their energies agreed within 0.13 meV per atom in nine of ten, but about one magnetic run in fifty ended in another state."}, "notes": ["A learned potential took the relaxation's first steps, and DFT finished it. No distortion of lower symmetry was looked for, except any that an order of spins or orbitals brings, so the crystal may be unstable against one.", "The hull is built from a list of measured and predicted phases of these elements, in the same method. Most of those were relaxed by a learned potential and then loosely by DFT, which in a few left the potential's cell as it was.", "In our tests the cohesive energies of 22 transition metals missed by 0.4 eV per atom on average, and a compound carries its elements' errors in proportion.", "The states at the Fermi level are averaged over about 0.1 eV.", "Our list of phases has no other structure of this formula, so none was compared.", "r²SCAN puts the magnetic metals Cr, Fe and Co too low in energy beside many of their compounds, so one that has been made can seem unstable, most of all where that element is among its competing phases. In our tests, the formation energies of CoSb, Co₂P, Zr₂Co, HfCo₂, FeGe, FeSi and Cr₃Si lay about 0.1 to 0.2 eV per atom above measured ones, but those of Pt's alloys with Cr or Fe (CrPt₃, FePt, FePt₃ and Fe₃Pt) lay about as far below.", "r²SCAN can give a metal moments that are too large, or that the real one lacks, and can choose the wrong order."], "caution": "Some of these results are doubtful; see the notes after them.", "values": {"formation_energy_eV_per_atom": -0.861, "energy_above_hull_meV_per_atom": 0, "cohesive_energy_eV_per_atom": 4.26, "band_gap_eV": 0.0, "states_at_fermi_level_per_eV_per_atom": 0.4, "unenhanced_sommerfeld_coefficient_mJ_per_K2_per_mol_of_atoms": 0.95, "density_g_per_cm3": 5.34, "volume_Å3_per_atom": 19.28, "magnetic_order": "ferrimagnetic", "kind_of_order_is_decided_in_this_method": false, "net_moment_μB_per_formula_unit": 1.09, "dimensions_of_bonding": 3, "is_polar": false, "nearest_neighbours_Å": {"Co–P": 2.3, "Cr–P": 2.3, "Ba–P": 3.38}, "neighbours": {"Ba": "8 P at 3.38 Å [BaP₈ cube]", "Cr": "4 P at 2.30 Å and 4 Co at 2.76 Å [CrP₄ tetrahedron, angles 106 to 117°]", "Co": "4 P at 2.30 Å and 4 Cr at 2.76 Å [CoP₄ tetrahedron, angles 106 to 117°]", "P": "2 Cr at 2.30 Å, 2 Co at 2.30 Å and 4 Ba at 3.38 Å"}, "shortest_distances_of_other_pairs_Å": {"Ba–Cr": 3.71, "Ba–Co": 3.71, "Ba–Ba": 3.91, "Cr–Cr": 3.91, "Co–Co": 3.91}, "lowest_mixture_of_other_formulas": [{"formula": "BaCo2P2", "space_group": "I4/mmm", "share_of_atoms": 0.5, "formation_energy_eV_per_atom": -0.859, "structure_is_by_analogy": true}, {"formula": "BaCr2P2", "space_group": "I4/mmm", "share_of_atoms": 0.5, "formation_energy_eV_per_atom": -0.839, "structure_is_by_analogy": true}], "energy_above_that_mixture_meV_per_atom": -11}, "structure": {"cell": {"a": 3.908, "c": 12.622}, "sites": [["Ba", "2a", 0, 0, 0], ["Cr", "2c", 0, 0.5, 0.25], ["Co", "2d", 0, 0.5, 0.75], ["P", "4e", 0, 0, 0.3455]], "relaxed_in": "r²SCAN", "before_relaxation": {"source": "a guess, made by putting other elements into another crystal's structure, and relaxing or resizing it with learned potentials", "space_group": "I-4m2", "cell": {"a": 3.846, "c": 12.767}, "sites": [["Ba", "2a", 0, 0, 0], ["Cr", "2c", 0, 0.5, 0.25], ["Co", "2d", 0, 0.5, 0.75], ["P", "4e", 0, 0, 0.347]]}}, "notes_on_the_results": {"notes": ["Through its 8 P, Ba shares faces with 4 Ba, edges with 4 Ba, 4 Cr and 4 Co, and corners with 8 Cr and 8 Co. Through its 4 P, Cr shares edges with 4 Ba and 4 Co, and corners with 8 Ba and 4 Cr (Cr–P–Cr 117°). Through its 4 P, Co shares edges with 4 Ba and 4 Cr, and corners with 8 Ba and 4 Co (Co–P–Co 117°).", "The formation energy is relative to bcc Ba, antiferromagnetic bcc Cr, ferromagnetic fcc Co (lower in r²SCAN than its usual form) and black P (measured enthalpies usually start from red P or else from white P, which lies higher).", "The relaxed crystal is itself among the listed phases, one built by analogy with a form of BaMnCoP₂.", "The magnetic order is undecided, since the lowest states are too close to rank with confidence."]}, "run_times": {"relaxation_and_ground_state": ["The learned potential PET-OMat, first guess at the structure, which DFT may not use (5 atoms): 20 s on 4 vCPUs (Intel Xeon).", "r²SCAN single point, 2 runs (spin-polarised): 26 s (5 atoms, 100 k-points) and 74 s (10 atoms, 256 k-points, light settings) on 4 vCPUs (AMD EPYC).", "r²SCAN single point (20 atoms, 128 k-points, spin-polarised, light settings): 9.9 min on 16 vCPUs (AMD EPYC).", "r²SCAN relaxation (5 atoms, 400 k-points, spin-polarised, 5 steps): 18 s on 4 vCPUs (AMD EPYC).", "r²SCAN relaxation (10 atoms, 225 k-points, spin-polarised, 6 steps): 27 s on 16 vCPUs (AMD EPYC).", "r²SCAN single point, 9 runs: from 10 s (5 atoms, 512 k-points, light settings) to 39 s (10 atoms, 256 k-points, spin-polarised, light settings) on 4 vCPUs (AMD EPYC), summing to 3.6 min.", "r²SCAN single point, 5 runs (spin-polarised): from 12 s (10 atoms, 288 k-points, light settings) to 35 s (20 atoms, 256 k-points) on 16 vCPUs (AMD EPYC), summing to 1.8 min.", "r²SCAN single point with band energies (5 atoms, 1,024 k-points, bands at 210 k-points, spin-polarised): 26 s on 16 vCPUs (AMD EPYC).", "r²SCAN single point with band energies, 2 runs (5 atoms, 1,024 k-points, spin-polarised): 27 s (bands at 11 k-points) and 28 s (bands at 17 k-points) on 4 vCPUs (AMD EPYC).", "Together these used 3.8 vCPU-hours."]}}